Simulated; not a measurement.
{"formula": "Ti3Fe4Ge2Si2", "space_group": "Immm", "property": "electric field gradients and quadrupole couplings", "method": {"name": "r²SCAN", "program": "dft", "known_error": "In our tests on 74 crystals, none a known magnet or with a U, 83 quadrupole couplings lay typically 10% from the measured ones, but small ones can be far off, and in four salts with nearly degenerate d orbitals Fe's Mössbauer splittings were mostly 1.6 to 3 times too large."}, "notes": ["The gradients are for atoms at rest. Vzz is the tensor's principal value of largest size. A coupling is the size of eQVzz/h, for the isotope's tabulated quadrupole moment Q (Stone, IAEA, INDC(NDS)-0833, 2021). A site's number counts its element's sites in the structure's order.", "The gradients are those of the magnetic state, whose order, uneven filling of the orbitals or slight distortion can give a site a gradient or an asymmetry that the structure's symmetry forbids. Where it makes a site's atoms differ, the largest is given. An NQR line leaves out the hyperfine field of that order, which would split it.", "The remaining notes are on the crystal's structure and ground state.", "r²SCAN puts the magnetic metals Cr, Fe and Co too low in energy beside many of their compounds, so one that has been made can seem unstable, most of all where that element is among its competing phases.", "r²SCAN can give a metal moments that are too large, or that the real one lacks, and can choose the wrong order."], "caution": "Some of these results are doubtful; see the notes after them.", "values": {"sites": {"Ti1": {"Vzz_1e21_V_per_m2": 2.94, "asymmetry": 0.41, "Vzz_axis": "along b", "isotope": "49Ti", "quadrupole_coupling_size_MHz": 17.6, "highest_NQR_line_MHz": 3.7}, "Ti2": {"Vzz_1e21_V_per_m2": -2.48, "asymmetry": 0.67, "Vzz_axis": "along c", "isotope": "49Ti", "quadrupole_coupling_size_MHz": 14.8, "highest_NQR_line_MHz": 3.02}, "Fe": {"Vzz_1e21_V_per_m2": -3.81, "asymmetry": 0.18}, "Ge": {"Vzz_1e21_V_per_m2": 8.91, "asymmetry": 0.93, "isotope": "73Ge", "quadrupole_coupling_size_MHz": 42.2, "highest_NQR_line_MHz": 6.51}, "Si": {"Vzz_1e21_V_per_m2": 2.46, "asymmetry": 0.65}}}, "structure": {"cell": {"a": 3.621, "b": 6.67, "c": 12.531}, "sites": [["Ti", "2a", 0, 0, 0], ["Ti", "4j", 0.5, 0, 0.3749], ["Fe", "8l", 0, 0.3007, 0.32], ["Ge", "4h", 0, 0.1967, 0.5], ["Si", "4i", 0, 0, 0.2197]], "relaxed_in": "r²SCAN", "starting_structure": "a guess, made by putting other elements into a known structure and scaling its cell"}, "ground_state": {"method": "r²SCAN", "program": "dft", "energy_above_hull_meV_per_atom": 67, "magnetic_order": "ferromagnetic", "kind_of_order_is_decided_in_this_method": false}, "notes_on_the_results": {"notes": ["At Fe, Ge and Si, a coarser mesh of k-points may change the gradient by up to a quarter, or by 0.04 × 10²¹ V/m² where it is small.", "Where the asymmetry is near 1, Vzz's sign and axis say little.", "The remaining notes are on the crystal's structure and ground state.", "The magnetic order is undecided, since the lowest states are too close to rank with confidence."]}, "run_times": {"this_property": ["r²SCAN single point with electric field gradients, 2 runs (11 atoms, spin-polarised): 26 s (648 k-points) and 62 s (1,296 k-points) on 16 vCPUs (AMD EPYC)."]}}